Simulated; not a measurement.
{"material": "amorphous Si₅₂B₂₉P₁₉ oxide", "family": "silicate glasses and oxynitrides", "design": {"base": "Si", "second": "B", "second_percent": 29, "third": "P", "third_percent": 19, "fourth": null, "fourth_percent": 0, "nitrogen": 0}, "nominal_atomic_percent": {"B": 9.83, "O": 66.1, "P": 6.44, "Si": 17.63}, "method": "One cell of this glass, which learned potentials quenched from the melt and DFT then relaxed. One cell's values scatter about the glass's. Springs kept the hot anions from pairing. So fast a quench leaves more disorder than a real glass has, and the composition may really crystallise or unmix. VASP then calculated the cells in r²SCAN+rVV10 at one k-point, without spin. A learned potential proposes how the ions follow a strain or a field, and directions in which it slides are pinned. That can leave one cell's modulus a fifth too high. The moduli are Voigt's averages, an upper bound. Neighbours are counted within 1.32 times the cation's usual distance to its three nearest anions, and their means are over the cations. The mean bond length averages each kind of bond's median. The formation energy is from the elements' crystals and molecules, with no correction. The electrons' responses are plain r²SCAN's. The spectrum is of independent electrons on a finer mesh, with the empty bands raised by HSE06's shift. Tauc's line is fitted where α is 30,000 to 200,000 per cm, and no gap is given where it ends well below the cells' lowest transitions. The index is at 633 nm, from ε∞ in a finite field, with that spectrum's dispersion.", "check_against_measurements": {"summary": "Against measurements on dense films and bulk glasses of oxides and oxynitrides, this method's mean error, and its root-mean-square error in a change, were: density 1% low and 5% (45 cases); Young's modulus 18% low and 21% (29 cases); index 1% high and 3% (34 cases); dielectric constant κ 3% low and 37% (76 cases); Tauc gap 13% low and 23% (31 cases, and 1 with no value). Over amorphous materials of all sorts, they were 1% high and 2% for 50 bond lengths, and 1% high and 13% for 53 coordination numbers. No formation energy or thermal conductivity was compared.", "properties": {"density": {"bar": "met", "least_change_taken_as_resolved": "12%"}, "Young's modulus": {"bar": "missed, with an error in a change of 21% (23% among films), against a bar of 11% and 64% for predicting no change", "least_change_taken_as_resolved": "26%"}, "refractive index": {"bar": "missed, with an error in a change of 4.1% among films, against a bar of 3.5% and 19% for predicting no change", "least_change_taken_as_resolved": "7%"}, "dielectric constant κ": {"bar": "missed, with an error in a change of 37% (45% among films), against a bar of 15% and 90% for predicting no change", "least_change_taken_as_resolved": "45%"}, "Tauc gap": {"bar": "missed, with an error in a change of 23%, against a bar of 9% and 39% for predicting no change", "least_change_taken_as_resolved": "26%"}, "mean bond length": {"bar": "missed, with an error in a change of 2.7% among films, against a bar of 2% and 22% for predicting no change", "least_change_taken_as_resolved": "4%"}, "mean coordination number": {"bar": "missed, with an error in a change of 13% (15% among films), against a bar of 10% and 69% for predicting no change", "least_change_taken_as_resolved": "17%"}}}, "atoms_in_the_cell": {"B": 9, "O": 65, "P": 7, "Si": 17}, "density_g_per_cm3": 2.267, "youngs_modulus_gpa": 60.668, "mean_coordination": 3.818, "mean_bond_length_angstrom": 1.549, "formation_energy_ev_per_atom": -2.68, "static_dielectric_constant": 4.038, "refractive_index": 1.485, "tauc_gap_ev": 7.637, "bulk_modulus_gpa": 33.893, "shear_modulus_gpa": 25.243, "electronic_dielectric_constant": 2.182, "hse06_gap_between_levels_at_gamma_ev": 6.475, "failures": [], "structure_from_the_learned_potential": {"cubic_cell_side_angstrom": 11.044, "positions_angstrom": {"B": [[10.876, 10.144, 3.489], [7.037, 1.275, 6.331], [8.417, 7.077, 6.662], [8.381, 2.582, 2.38], [5.672, 3.417, 6.939], [3.029, 8.56, 0.708], [5.799, 10.385, 5.526], [3.621, 2.543, 7.964], [1.229, 5.401, 4.043]], "O": [[4.312, 8.854, 0.164], [5.525, 8.62, 8.128], [10.911, 9.339, 10.675], [3.727, 7.22, 3.996], [10.705, 4.454, 6.903], [1.773, 10.693, 9.846], [10.567, 4.172, 2.337], [6.231, 10.726, 10.676], [3.174, 3.611, 8.737], [5.799, 4.156, 8.163], [9.132, 6.255, 2.73], [7.606, 5.982, 6.386], [8.028, 7.808, 7.757], [7.776, 10.071, 8.735], [9.513, 7.408, 5.93], [5.702, 4.444, 5.788], [0.225, 6.934, 1.365], [1.435, 10.368, 3.613], [4.965, 9.258, 5.8], [10.579, 8.778, 3.805], [2.146, 5.512, 3.036], [8.754, 10.519, 0.179], [2.37, 9.794, 1.306], [6.392, 6.367, 4.21], [2.162, 8.272, 10.554], [4.426, 2.686, 6.915], [5.196, 6.793, 6.476], [3.901, 10.022, 3.231], [6.242, 10.472, 4.241], [10.378, 2.33, 5.413], [3.257, 8.161, 7.266], [1.07, 4.197, 4.675], [8.642, 1.786, 3.426], [6.191, 9.324, 1.843], [6.068, 0.24, 6.466], [6.808, 2.534, 6.689], [10.591, 10.446, 2.096], [2.804, 1.009, 2.29], [4.996, 5.128, 10.6], [9.898, 6.028, 8.815], [1.636, 2.208, 10.313], [1.28, 6.408, 7.646], [2.894, 7.478, 1.609], [4.327, 5.584, 2.039], [3.838, 0.956, 10.944], [7.378, 5.612, 9.53], [0.956, 8.848, 8.509], [8.391, 2.122, 1.109], [0.772, 4.471, 9.32], [9.452, 4.63, 4.587], [2.59, 4.541, 0.151], [0.477, 6.447, 4.479], [9.192, 3.803, 10.159], [5.382, 0.787, 2.108], [3.207, 1.266, 8.375], [9.142, 8.312, 1.374], [6.766, 8.258, 10.319], [8.24, 0.848, 5.832], [6.656, 3.284, 10.552], [0.908, 8.463, 6.006], [8.16, 1.412, 9.659], [9.085, 6.135, 0.301], [8.078, 3.955, 2.597], [4.368, 3.092, 1.366], [10.29, 11.016, 4.418]], "P": [[4.747, 8.19, 6.87], [6.275, 5.824, 5.55], [1.21, 9.277, 9.963], [9.387, 4.707, 3.026], [9.82, 6.906, 1.429], [2.552, 10.534, 2.634], [3.307, 6.549, 2.769]], "Si": [[6.156, 4.536, 9.641], [8.138, 2.68, 10.657], [2.641, 1.024, 9.868], [0.16, 5.338, 8.136], [9.388, 1.221, 4.763], [7.074, 8.615, 8.747], [5.476, 10.376, 2.837], [9.888, 9.69, 0.91], [5.848, 9.247, 0.24], [4.083, 4.588, 0.78], [1.619, 7.934, 7.315], [2.049, 3.735, 9.91], [7.726, 10.975, 10.077], [10.831, 7.793, 5.017], [10.697, 3.885, 5.403], [8.915, 5.386, 9.931], [4.127, 1.519, 1.39]]}}, "structure_relaxed_by_dft": {"cubic_cell_side_angstrom": 11.028, "positions_angstrom": {"B": [[10.867, 10.134, 3.475], [7.013, 1.285, 6.335], [8.413, 7.05, 6.645], [8.344, 2.577, 2.363], [5.66, 3.441, 6.915], [3.026, 8.551, 0.732], [5.784, 10.375, 5.541], [3.629, 2.544, 7.963], [1.225, 5.391, 4.038]], "O": [[4.315, 8.833, 0.197], [5.511, 8.583, 8.131], [10.913, 9.332, 10.645], [3.73, 7.174, 4.034], [10.658, 4.447, 6.895], [1.808, 10.653, 9.822], [10.566, 4.185, 2.337], [6.221, 10.698, 10.657], [3.173, 3.604, 8.748], [5.772, 4.214, 8.125], [9.129, 6.257, 2.721], [7.615, 5.947, 6.352], [8.003, 7.764, 7.742], [7.762, 10.034, 8.71], [9.509, 7.397, 5.921], [5.7, 4.445, 5.746], [0.237, 6.945, 1.371], [1.441, 10.35, 3.608], [4.973, 9.235, 5.811], [10.556, 8.768, 3.792], [2.146, 5.506, 3.035], [8.754, 10.517, 0.154], [2.366, 9.801, 1.3], [6.419, 6.364, 4.185], [2.17, 8.247, 10.558], [4.41, 2.712, 6.895], [5.23, 6.784, 6.453], [3.901, 10.006, 3.222], [6.226, 10.469, 4.256], [10.334, 2.325, 5.405], [3.265, 8.105, 7.244], [1.055, 4.187, 4.675], [8.604, 1.788, 3.414], [6.21, 9.316, 1.855], [6.042, 0.252, 6.484], [6.799, 2.55, 6.698], [10.595, 10.441, 2.078], [2.806, 1.014, 2.302], [4.965, 5.144, 10.581], [9.877, 6.023, 8.803], [1.642, 2.185, 10.31], [1.276, 6.376, 7.628], [2.88, 7.5, 1.666], [4.317, 5.599, 2.037], [3.848, 0.946, 10.946], [7.356, 5.625, 9.535], [0.976, 8.806, 8.502], [8.313, 2.115, 1.093], [0.754, 4.436, 9.303], [9.427, 4.628, 4.567], [2.563, 4.539, 0.168], [0.468, 6.435, 4.467], [9.152, 3.794, 10.145], [5.384, 0.794, 2.116], [3.241, 1.26, 8.375], [9.139, 8.306, 1.352], [6.77, 8.226, 10.32], [8.204, 0.843, 5.816], [6.606, 3.279, 10.496], [0.923, 8.445, 5.99], [8.116, 1.41, 9.615], [9.104, 6.123, 0.303], [8.081, 3.966, 2.567], [4.363, 3.103, 1.367], [10.272, 11.006, 4.4]], "P": [[4.751, 8.161, 6.863], [6.286, 5.816, 5.52], [1.23, 9.249, 9.948], [9.378, 4.713, 3.012], [9.818, 6.909, 1.423], [2.554, 10.526, 2.632], [3.302, 6.545, 2.789]], "Si": [[6.121, 4.559, 9.613], [8.085, 2.671, 10.619], [2.658, 1.007, 9.861], [0.148, 5.319, 8.127], [9.353, 1.213, 4.746], [7.066, 8.575, 8.743], [5.481, 10.365, 2.843], [9.887, 9.69, 0.889], [5.853, 9.22, 0.254], [4.064, 4.598, 0.782], [1.627, 7.901, 7.298], [2.035, 3.72, 9.913], [7.71, 10.951, 10.043], [10.82, 7.787, 5.004], [10.663, 3.876, 5.396], [8.894, 5.382, 9.922], [4.127, 1.527, 1.402]]}}, "run_times": ["melt and quench on the learned potential PET-MAD-S 1.6, 6 runs (97 to 100 atoms): 4,213 to 5,245 s each on 4 vCPUs (AMD EPYC).", "r²SCAN+rVV10 relaxation in VASP, 6 runs (97 to 100 atoms): 177 to 866 s each on 16 vCPUs (AMD EPYC, Intel Xeon).", "r²SCAN response to a field in VASP, 4 runs (97 to 100 atoms): 614 to 1,838 s each on 16 vCPUs (AMD EPYC, Intel Xeon).", "r²SCAN response to a field in VASP (again, by damped steps, as the Born charges had missed their sum rule), 3 runs (97 to 100 atoms): 1,169 to 1,721 s each on 16 vCPUs (AMD EPYC, Intel Xeon).", "r²SCAN+rVV10 force constants in VASP, 4 runs (97 to 100 atoms): 558 to 692 s each on 16 vCPUs (AMD EPYC, Intel Xeon).", "r²SCAN+rVV10 elastic constants in VASP, 6 runs (97 to 100 atoms): 567 to 1,088 s each on 16 vCPUs (AMD EPYC, Intel Xeon).", "HSE06 levels in VASP, 4 runs (97 to 100 atoms): 81 to 156 s each on 16 vCPUs (AMD EPYC, Intel Xeon).", "r²SCAN optical spectrum in VASP, 4 runs (97 to 100 atoms): 482 to 567 s each on 16 vCPUs (AMD EPYC, Intel Xeon)."]}